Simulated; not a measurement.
{"series": "Guests as interstitials at the coincidence interface of NiAl(110) with N-terminated wurtzite AlN(000-1)", "what_changes": "the guest", "about": "These values are gathered from the members' own records, and the series may have further members that aren't given here. A pair of members is compared in the methods that have both. The methods disagree on it if two put it in opposite orders, each by more than any stated margin, and it's otherwise too close to tell if one is within that margin. Signs are counted likewise. A percentage is null where the mean size is within the margin. Agreement between methods doesn't show that they're right.", "quantities": [{"quantity": "segregation energy, in eV: the guest's lowest form at the interface less its lowest in the bulk, so negative where it's bound", "methods_and_checks": ["r²SCAN relaxations, from a learned potential's search, with the other methods as single points on those structures, scaled to their own lattices. They're at 0 K, with one guest in a small periodic cell. A guest is kept to its named sort of site, in the bulk too, though it may prefer another. In our tests on 6 cases at interfaces, twice the area moved the lowest segregation energy by 0.04 eV on average (8% of the mean size, and at most 0.11 eV), and the change in the work of separation by 0.07 eV on average (8% of the mean size, and at most 0.18 eV). Harder searches on other potentials found a form over 0.05 eV lower, in the bulk or at the interface, in none of 20 random cases, and on the faces in 4 of 20. None of those tests had a compound wire or SiO2. An added guest in a conducting compound has many forms. Too few measurements could be compared to pass or fail our segregation energies at interfaces. Against the only one, a loosely measured enthalpy at Al's interface with Al₂O₃, r²SCAN bound the guest too weakly, by 57% of the measured size."], "members": [{"member": "H as an interstitial", "r²SCAN": -0.88, "PBEsol": -0.81, "RPBE": -0.77}, {"member": "B as an interstitial", "r²SCAN": -2.92, "PBEsol": -2.78, "RPBE": -2.54}, {"member": "C as an interstitial", "r²SCAN": -1.94, "PBEsol": -1.81, "RPBE": -1.62}, {"member": "N as an interstitial", "r²SCAN": -2.21, "PBEsol": -2.01, "RPBE": -2.03}, {"member": "O as an interstitial", "r²SCAN": -3.0, "PBEsol": -2.75, "RPBE": -2.78}, {"member": "F as an interstitial", "r²SCAN": -3.78, "PBEsol": -3.69, "RPBE": -3.51}], "agreement": {"margin": 0.05, "all methods": {"on_each_member's_sign": {"agree": 6, "disagree": 0}, "on_each_pair's_order": {"agree": 14, "disagree": 0, "too_close_to_tell": 1}}, "PBEsol against r²SCAN": {"on_each_member's_sign": {"agree": 6, "disagree": 0}, "on_each_pair's_order": {"agree": 14, "disagree": 0, "too_close_to_tell": 1}, "mean_difference": 0.147, "mean_absolute_difference_as_percent_of_the_mean_size": 6.0, "mean_absolute_difference_in_changes_between_members_as_percent_of_their_mean_size": 6.7}, "RPBE against r²SCAN": {"on_each_member's_sign": {"agree": 6, "disagree": 0}, "on_each_pair's_order": {"agree": 15, "disagree": 0}, "mean_difference": 0.247, "mean_absolute_difference_as_percent_of_the_mean_size": 10.0, "mean_absolute_difference_in_changes_between_members_as_percent_of_their_mean_size": 9.9}}}, {"quantity": "change in the ideal work of separation, in eV for each guest, when the interface is parted into two free faces, with the guest on the face of the wire", "methods_and_checks": ["r²SCAN relaxations, from a learned potential's search, with the other methods as single points on those structures, scaled to their own lattices. They're at 0 K, with one guest in a small periodic cell. A guest is kept to its named sort of site, in the bulk too, though it may prefer another. In our tests on 6 cases at interfaces, twice the area moved the lowest segregation energy by 0.04 eV on average (8% of the mean size, and at most 0.11 eV), and the change in the work of separation by 0.07 eV on average (8% of the mean size, and at most 0.18 eV). Harder searches on other potentials found a form over 0.05 eV lower, in the bulk or at the interface, in none of 20 random cases, and on the faces in 4 of 20. None of those tests had a compound wire or SiO2. An added guest in a conducting compound has many forms. This sort missed its lab check, of the sign of a guest's effect on adhesion. With the guest in the lowest form that counted on either face, r²SCAN (in some cases r²SCAN+rVV10) had the right sign in 12 of 13 cases where it lowers a measured adhesion, and in 6 of 11 where it raises one (3 of 11 before we found values on oxides' faces unsound, and stopped counting them). With the guest kept on the wire's face those were 9 of 13 and 9 of 11. Most of the measurements are loose, and a bare face can be far more reactive than a real one."], "members": [{"member": "H as an interstitial", "note": "In r²SCAN, PBEsol and RPBE, on the faces, the cell without the guest is magnetic, and the guest can change its moments. The clean NiAl parts more easily within itself, so this isn't where the joint would break, and its own atoms may also gain by staying on the other face. ", "r²SCAN": -0.42, "PBEsol": -0.34, "RPBE": -0.41}, {"member": "B as an interstitial", "note": "Relaxed again without the guest, the host of the form on the NiAl ends in another form, 2.78 eV below the clean parted cell in r²SCAN. The guest's energies there count from that host. If it takes that form only once the guest has gone, they're too high by as much. In r²SCAN, PBEsol and RPBE, on the faces, the cell without the guest is magnetic, and the guest can change its moments. The clean NiAl parts more easily within itself, so this isn't where the joint would break, and its own atoms may also gain by staying on the other face. So its faces are metastable, and the value of a guest that disturbs them is unsure by up to about 2.8 eV. ", "r²SCAN": -0.24, "PBEsol": -0.29, "RPBE": -0.12}, {"member": "C as an interstitial", "note": "In r²SCAN, PBEsol and RPBE, on the faces, the cell without the guest is magnetic, and the guest can change its moments. The clean NiAl parts more easily within itself, so this isn't where the joint would break, and its own atoms may also gain by staying on the other face. ", "r²SCAN": 0.04, "PBEsol": 0.11, "RPBE": -0.03}, {"member": "N as an interstitial", "note": "In a form that counts on the faces, the pushed Ni atom lies 4.2 Å from the guest. So they're nearly two separate defects, which may gain more by parting further than was allowed. In r²SCAN, PBEsol and RPBE, on the faces, the cell without the guest is magnetic, and the guest can change its moments. The clean NiAl parts more easily within itself, so this isn't where the joint would break, and its own atoms may also gain by staying on the other face. ", "r²SCAN": 0.08, "PBEsol": 0.03, "RPBE": 0.02}, {"member": "F as an interstitial", "note": "A form on the AlN that relaxed about 2.4 eV lower than the one given there isn't counted, since in it the guest has sunk into the other material, or displaced one of its atoms. In r²SCAN, PBEsol and RPBE, on the faces, the cell without the guest is magnetic, and the guest can change its moments. The clean NiAl parts more easily within itself, so this isn't where the joint would break, and its own atoms may also gain by staying on the other face. ", "r²SCAN": -1.38, "PBEsol": -1.33, "RPBE": -1.38}], "agreement": {"margin": 0.05, "all methods": {"on_each_member's_sign": {"agree": 3, "disagree": 0, "too_close_to_tell": 2}, "on_each_pair's_order": {"agree": 8, "disagree": 0, "too_close_to_tell": 2}}, "PBEsol against r²SCAN": {"on_each_member's_sign": {"agree": 3, "disagree": 0, "too_close_to_tell": 2}, "on_each_pair's_order": {"agree": 8, "disagree": 0, "too_close_to_tell": 2}, "mean_difference": 0.02, "mean_absolute_difference_as_percent_of_the_mean_size": 13.9, "mean_absolute_difference_in_changes_between_members_as_percent_of_their_mean_size": 11.2}, "RPBE against r²SCAN": {"on_each_member's_sign": {"agree": 3, "disagree": 0, "too_close_to_tell": 2}, "on_each_pair's_order": {"agree": 9, "disagree": 0, "too_close_to_tell": 1}, "mean_difference": 0.0, "mean_absolute_difference_as_percent_of_the_mean_size": 12.0, "mean_absolute_difference_in_changes_between_members_as_percent_of_their_mean_size": 13.3}}}, {"quantity": "change in the ideal work of separation, in eV for each guest, when the interface is parted into two free faces, with the guest on the face of the other material", "methods_and_checks": ["r²SCAN relaxations, from a learned potential's search, with the other methods as single points on those structures, scaled to their own lattices. They're at 0 K, with one guest in a small periodic cell. A guest is kept to its named sort of site, in the bulk too, though it may prefer another. In our tests on 6 cases at interfaces, twice the area moved the lowest segregation energy by 0.04 eV on average (8% of the mean size, and at most 0.11 eV), and the change in the work of separation by 0.07 eV on average (8% of the mean size, and at most 0.18 eV). Harder searches on other potentials found a form over 0.05 eV lower, in the bulk or at the interface, in none of 20 random cases, and on the faces in 4 of 20. None of those tests had a compound wire or SiO2. An added guest in a conducting compound has many forms. This sort missed its lab check, of the sign of a guest's effect on adhesion. With the guest in the lowest form that counted on either face, r²SCAN (in some cases r²SCAN+rVV10) had the right sign in 12 of 13 cases where it lowers a measured adhesion, and in 6 of 11 where it raises one (3 of 11 before we found values on oxides' faces unsound, and stopped counting them). With the guest kept on the wire's face those were 9 of 13 and 9 of 11. Most of the measurements are loose, and a bare face can be far more reactive than a real one."], "members": [{"member": "H as an interstitial", "note": "In r²SCAN, PBEsol and RPBE, on the faces, the cell without the guest is magnetic, and the guest can change its moments. The clean NiAl parts more easily within itself, so this isn't where the joint would break, and its own atoms may also gain by staying on the other face. ", "r²SCAN": -2.35, "PBEsol": -2.41, "RPBE": -2.38}, {"member": "B as an interstitial", "note": "Relaxed again without the guest, the host of the form on the NiAl ends in another form, 2.78 eV below the clean parted cell in r²SCAN. The guest's energies there count from that host. If it takes that form only once the guest has gone, they're too high by as much. In r²SCAN, PBEsol and RPBE, on the faces, the cell without the guest is magnetic, and the guest can change its moments. The clean NiAl parts more easily within itself, so this isn't where the joint would break, and its own atoms may also gain by staying on the other face. So its faces are metastable, and the value of a guest that disturbs them is unsure by up to about 2.8 eV. ", "r²SCAN": -4.02, "PBEsol": -4.52, "RPBE": -3.69}, {"member": "C as an interstitial", "note": "In r²SCAN, PBEsol and RPBE, on the faces, the cell without the guest is magnetic, and the guest can change its moments. The clean NiAl parts more easily within itself, so this isn't where the joint would break, and its own atoms may also gain by staying on the other face. ", "r²SCAN": -2.73, "PBEsol": -3.71, "RPBE": -3.08}, {"member": "N as an interstitial", "note": "In a form that counts on the faces, the pushed Ni atom lies 4.2 Å from the guest. So they're nearly two separate defects, which may gain more by parting further than was allowed. In r²SCAN, PBEsol and RPBE, on the faces, the cell without the guest is magnetic, and the guest can change its moments. The clean NiAl parts more easily within itself, so this isn't where the joint would break, and its own atoms may also gain by staying on the other face. ", "r²SCAN": 0.67, "PBEsol": 0.0, "RPBE": -0.41}, {"member": "F as an interstitial", "note": "A form on the AlN that relaxed about 2.4 eV lower than the one given there isn't counted, since in it the guest has sunk into the other material, or displaced one of its atoms. In r²SCAN, PBEsol and RPBE, on the faces, the cell without the guest is magnetic, and the guest can change its moments. The clean NiAl parts more easily within itself, so this isn't where the joint would break, and its own atoms may also gain by staying on the other face. ", "r²SCAN": 1.05, "PBEsol": 1.21, "RPBE": 0.81}], "agreement": {"margin": 0.05, "all methods": {"on_each_member's_sign": {"agree": 4, "disagree": 1}, "on_each_pair's_order": {"agree": 10, "disagree": 0}}, "PBEsol against r²SCAN": {"on_each_member's_sign": {"agree": 4, "disagree": 0, "too_close_to_tell": 1}, "on_each_pair's_order": {"agree": 10, "disagree": 0}, "mean_difference": -0.41, "mean_absolute_difference_as_percent_of_the_mean_size": 21.9, "mean_absolute_difference_in_changes_between_members_as_percent_of_their_mean_size": 21.3}, "RPBE against r²SCAN": {"on_each_member's_sign": {"agree": 4, "disagree": 1}, "on_each_pair's_order": {"agree": 10, "disagree": 0}, "mean_difference": -0.274, "mean_absolute_difference_as_percent_of_the_mean_size": 18.8, "mean_absolute_difference_in_changes_between_members_as_percent_of_their_mean_size": 23.2}}}]}